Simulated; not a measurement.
{"formula": "Ta4CoGe", "space_group": "P4/mcc", "property": "optical response and colour of a metal", "method": {"name": "r²SCAN", "program": "dft", "known_error": "In our tests on 21 metals, its reflectance near 633 nm missed the measured one by 4 percentage points in the median, but by 19 to 28 in copper, TiN and AuAl₂, and in an earlier test by 38 in VN."}, "notes": ["The spectrum is that of independent particles, without local fields or spin–orbit coupling. The free electrons' damping isn't calculated, but taken as 0.1 eV. The transitions between bands are smeared by 0.1 eV, and their lifetimes, which would smooth peaks and dips, are left out.", "A reflectance is a flat surface's at normal incidence, and the colour is that of its mirror reflection in daylight. They and ε are means over polarisations. The film is free-standing and has that mean ε, and the sunlight is AM1.5G. The sphere is far smaller than the wavelength, and a value for a range is a mean over photon energy.", "The lowest plasmon is taken as the first energy at which ε₁ rises through zero with an ε₂ under 2, or under 5 if that zero is sharp. The strongest peak of energy loss can lie far higher. Over 8 eV ε₁ often grazes zero, so the plasmon can be many eV wide, and another zero could have counted. Its energy hasn't been tested against measurement.", "The remaining notes are on the crystal's structure and ground state.", "r²SCAN puts the magnetic metals Cr, Fe and Co too low in energy beside many of their compounds, so one that has been made can seem unstable, most of all where that element is among its competing phases."], "caution": "The crystal's structure or ground state is in some doubt; see the notes after the results.", "values": {"unscreened_plasma_energy_of_free_electrons_eV": 2.24, "least_unscreened_plasma_energy_over_polarisations_eV": 2.08, "polarisation_of_plasmon_and_onset": "along c", "lowest_plasmon_eV": 20.53, "interband_onset_eV": null, "reflectance_percent": {"450 nm": 52, "550 nm": 53, "633 nm": 53, "650 nm": 53}, "permittivity_at_633_nm": {"ε1": 8.0, "ε2": 24}, "interband_ε2": {"0.5 eV": 58, "0.75 eV": 37, "1 eV": 37, "1.25 eV": 33, "1.5 eV": 26, "2 eV": 23, "3 eV": 20, "5 eV": 12}, "colour_CIELAB": {"L*": 77, "a*": 0, "b*": 0, "C*": 0}, "sunlight_absorbed_by_an_opaque_piece_percent": 45, "daylight_through_a_10_nm_film_percent": 18, "width_of_hyperbolic_range_eV": 0.0, "absorption_of_a_small_sphere_in_water_um2_per_um3": {"400 to 700 nm": 9.9, "700 to 1350 nm": 4.0}, "mean_interband_ε2_from_800_to_2500_nm": 36}, "structure": {"cell": {"a": 6.211, "c": 5.022}, "sites": [["Ta", "8m", 0.1466, 0.3284, 0], ["Co", "2a", 0, 0, 0.25], ["Ge", "2c", 0.5, 0.5, 0.25]], "relaxed_in": "r²SCAN", "starting_structure": "a calculated one, made by putting other elements into a structure from the Materials Project or the Crystallography Open Database and relaxing it with the learned potential PET-OMat"}, "ground_state": {"method": "r²SCAN", "program": "dft", "energy_above_hull_meV_per_atom": 32, "magnetic_order": "none"}, "notes_on_the_results": {"notes": ["The free electrons' plasma energy is 2.24 eV (2.1 across c and 2.5 along c). The plasmon is given for light polarised along c, where the crystal conducts best. That polarisation's ε₁ first rises through zero at 0.61 eV, but with an ε₂ of 45 that is too damped to count as a plasmon. The lowest zero that is sharp, or has little loss, is the plasmon at 20.53 eV.", "For light polarised along c, the ε₂ of the transitions between bands is already over 1 at 0.3 eV, the lowest energy that is looked at, so no onset is given. A clear window, in which it stays under 1 just above the plasmon, is looked for only where the plasmon lies under 5 eV.", "At 633 nm, depending on the polarisation, it reflects 52% across c and 54% along c, a contrast of 3 points by the unrounded values.", "The absorption of a small sphere of it in water has no strong, clear peak between 0.5 and 5 eV, but rises to 42 μm² per μm³ by 5 eV. The sphere's plasmon needs ε₁ near −3.5 and a small ε₂.", "From 5.65 eV to 6.09 eV, ε₁ is negative for one polarisation and positive for another, and that is the widest of several such stretches. But to count as hyperbolic it has to be larger in size than ε₂ in both, and no such range is 0.05 eV wide. Within that stretch it comes nearest at 5.84 eV, where ε is 1.2 + 11i across c and −1.2 + 9.0i along c.", "The remaining notes are on the crystal's structure and ground state.", "The crystal lies 32 meV per atom above another structure of this formula, one from our own calculations in space group P4/nbm."]}, "run_times": {"this_property": ["r²SCAN single point with independent-particle optics (12 atoms, 300 k-points, 150-point k-mesh for the optics, 193 bands, k·p interpolation between the k-points): 1.8 min on 4 vCPUs (AMD EPYC)."]}}